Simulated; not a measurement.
{"formula": "CaZrAs2", "space_group": "R3m", "property": "optical response and colour of a metal", "method": {"name": "r²SCAN", "program": "dft", "known_error": "In our tests on 21 metals, its reflectance near 633 nm missed the measured one by 4 percentage points in the median, but by 19 to 28 in copper, TiN and AuAl₂, and in an earlier test by 38 in VN."}, "notes": ["The spectrum is that of independent particles, without local fields or spin–orbit coupling. The free electrons' damping isn't calculated, but taken as 0.1 eV. The transitions between bands are smeared by 0.1 eV, and their lifetimes, which would smooth peaks and dips, are left out.", "A reflectance is a flat surface's at normal incidence, and the colour is that of its mirror reflection in daylight. They and ε are means over polarisations. The film is free-standing and has that mean ε, and the sunlight is AM1.5G. The sphere is far smaller than the wavelength, and a value for a range is a mean over photon energy. The dip is the lowest clear local minimum from 390 to 750 nm, and its place is only rough.", "The lowest plasmon is taken as the first energy at which ε₁ rises through zero with an ε₂ under 2, or under 5 if that zero is sharp. The strongest peak of energy loss can lie far higher. Over 8 eV ε₁ often grazes zero, so the plasmon can be many eV wide, and another zero could have counted. Its energy hasn't been tested against measurement."], "structure": {"cell": {"a": 3.943, "c": 20.961}, "sites": [["Ca", "3a", 0, 0, 0], ["Zr", "3a", 0, 0, 0.1711], ["As", "3a", 0, 0, 0.5771], ["As", "3a", 0, 0, 0.7621]], "relaxed_in": "r²SCAN", "starting_structure": "a calculated one from the Alexandria database"}, "values": {"unscreened_plasma_energy_of_free_electrons_eV": 2.1, "least_unscreened_plasma_energy_over_polarisations_eV": 1.99, "polarisation_of_plasmon_and_onset": "none, as they are those of the mean ε", "lowest_plasmon_eV": 16.43, "interband_onset_eV": null, "reflectance_percent": {"450 nm": 31, "550 nm": 28, "633 nm": 40, "650 nm": 44}, "permittivity_at_633_nm": {"ε1": 0.81, "ε2": 8.0}, "dip_in_reflectance": {"wavelength_nm": 540, "reflectance_percent": 28}, "interband_ε2": {"0.5 eV": 3.0, "0.75 eV": 6.9, "1 eV": 14, "1.25 eV": 24, "1.5 eV": 22, "2 eV": 7.4, "3 eV": 8.6, "5 eV": 8.9}, "colour_CIELAB": {"L*": 62, "a*": 10, "b*": 0, "C*": 10}, "sunlight_absorbed_by_an_opaque_piece_percent": 58, "daylight_through_a_10_nm_film_percent": 53, "width_of_hyperbolic_range_eV": 0.0, "absorption_of_a_small_sphere_in_water_um2_per_um3": {"400 to 700 nm": 15, "700 to 1350 nm": 5.1}, "mean_interband_ε2_from_800_to_2500_nm": 15}, "ground_state": {"method": "r²SCAN", "program": "dft", "energy_above_hull_meV_per_atom": 87, "magnetic_order": "none"}, "notes_on_the_results": {"notes": ["The free electrons' plasma energy is 2.10 eV (2.2 across c and 2.0 along c). The mean ε₁ first rises through zero at 0.43 eV, but with an ε₂ of 6.6 that is too damped to count as a plasmon. The lowest zero that is sharp, or has little loss, is the plasmon at 16.43 eV. By axis, the lowest plasmons are: 0.47 eV across c and none under 8 eV (a zero at 0.38 eV is too damped) along c.", "Up to 8 eV, the mean ε₂ of the transitions between bands has local peaks of 24 at 1.3 eV and 12 at 3.8 eV. It is already over 1 at 0.3 eV, the lowest energy that is looked at, so no onset is given. A clear window, in which it stays under 1 just above the plasmon, is looked for only where the plasmon lies under 5 eV.", "At 633 nm, by axis, ε is −2.1 + 8.5i across c and 6.6 + 7.0i along c. Depending on the polarisation, it reflects 46% across c and 30% along c, a contrast of 15 points by the unrounded values.", "Between 0.5 and 5 eV, a small sphere of it in water absorbs with its most prominent peak at 2.03 eV, where its cross-section for each volume is 20 μm² per μm³ and ε is −0.68 + 7.4i for the polarisation that absorbs most. By 5 eV that cross-section has risen further, to 50. The sphere's plasmon needs ε₁ near −3.5 and a small ε₂.", "From 1.56 eV to 2.06 eV, ε₁ is negative for one polarisation and positive for another, and that is the widest of several such stretches. But to count as hyperbolic it has to be larger in size than ε₂ in both, and no such range is 0.05 eV wide. Within that stretch it comes nearest at 1.80 eV, where ε is −5.7 + 13i across c and 6.4 + 8.0i along c.", "The remaining notes are on the crystal's structure and ground state.", "The crystal lies 87 meV per atom above another structure of this formula, one from Alexandria in space group R-3m."]}, "run_times": {"this_property": ["r²SCAN single point with independent-particle optics (4 atoms, 784 k-points, 64 bands, k·p interpolation between the k-points): 90 s on 4 vCPUs (Intel Xeon)."]}}